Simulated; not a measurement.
{"formula": "Hf2PdSb", "space_group": "P2_1/m", "property": "Bader charges", "method": {"name": "r²SCAN, with Bader's analysis of the density", "program": "our DFT code", "known_error": "In our tests on over 100 crystals, our DFT code's and VASP's mean charges of an element differed by 0.01 e in the median, and by about 0.3 e at most, in perchlorates, where our DFT code's match a calculation with all the electrons."}, "notes": ["Sites are numbered by element in the order of the structure's list, and are given only where an element's atoms differ by 0.05 e or more.", "A Bader charge is not an oxidation state: in a salt it's usually smaller, and in an alloy it also counts how the atoms share the space.", "Our own script averages the atoms' charges, and gives any maximum of the density on a bond between two like atoms of a non-metal or metalloid to those atoms.", "Electrons between the atoms, as in an electride, count as an atom's unless the density has a maximum there.", "The values leave out spin–orbit coupling."], "structure": {"cell": {"a": 5.597, "b": 3.942, "c": 7.933, "beta": 109.04}, "sites": [["Hf", "2e", 0.1851, 0.25, 0.4186], ["Hf", "2e", 0.7399, 0.25, 0.936], ["Pd", "2e", 0.1301, 0.25, 0.8066], ["Sb", "2e", 0.6141, 0.25, 0.2973]], "relaxed_in": "r²SCAN", "starting_structure": "a calculated one from the Alexandria database"}, "values": {"mean_charges_e": {"Hf": 1.55, "Pd": -1.82, "Sb": -1.29}, "charges_of_unlike_sites_e": {"Hf1": 1.47, "Hf2": 1.64}, "mean_basin_volumes_Å3": {"Hf": 15.6, "Pd": 24.1, "Sb": 27.5}}, "ground_state": {"method": "r²SCAN", "program": "our DFT code", "energy_above_hull_meV_per_atom": 80, "magnetic_order": "none"}, "run_times": {"this_property": ["Our DFT code, r²SCAN single point with Bader charges (8 atoms, 560 k-points): 22 s on 16 vCPUs (Intel Xeon)."]}}